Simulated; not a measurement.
{"property": "capture of carriers at a defect's level", "host": "bixbyite Y₂O₃", "formula": "Y2O3", "space_group": "Ia-3", "defect": "Cu on a site of Y", "symbol": "Cu_Y", "level": "(0/-1)", "lies_on": "site 1 of Y's 2 kinds (6 O at a mean 2.28 Å in the crystal)", "method": "Every value is calculated by DFT, and not measured, in our plane-wave PAW DFT code. Each is under its method's name: the screened hybrid HSE06; DD-r²SCAN, which is r²SCAN with a share of 1/ε∞ = 0.267 of unscreened exact exchange; the middle-range hybrid HISS; or plain r²SCAN, whose gap is too narrow. The cell has 160 sites, on r²SCAN's lattice, with one mean-value k-point and smooth cutoffs centred on 510 eV (HSE06 and HISS) and 540 eV (DD-r²SCAN and r²SCAN). Each charge's start came from a search of many sites, shapes and spins in r²SCAN and HSE06. HSE06 relaxed those starts. To find two states that a downhill path joins, one charge's structure is then given the other charge and relaxed. Each method relaxed both states at those spins, and followed each along the line through the minima, with closed shells kept unpolarised. Lower electronic states were searched for at both minima's structures, and not at the other points. The points take a looser SCF tolerance than the default, which moved a test's energy by under 0.2 meV. Where the carrier leaves its orbital on the defect, the difference of the two curves is extended as a straight line. Levels have Kumagai and Oba's correction (Phys. Rev. B 89, 195205), and count from that method's own band edges. The ions beyond the cell are added, as a second vibration that a point charge displaces, to the relaxation energies, Huang–Rhys factors, light, barriers and cross-sections. Cross-sections follow Alkauskas, Yan and Van de Walle (Phys. Rev. B 90, 075202), on each method's anharmonic curves. All take HSE06's electron–phonon coupling with the bands within 26 meV of the edge, uncorrected for the cell's charge, and a point charge's Sommerfeld factor at HSE06's harmonic mean mass. That analysis is by our own code. There is no spin–orbit coupling, dispersion term, vibrational entropy or narrowing of the gap by vibrations.", "lab_check": {"result": "This kind missed most of the marks that were set before it was compared with measurements. Only its levels passed. The figures are HSE06's, mostly for Si, Ge and GaN, and no gate oxide or silicon nitride was checked.", "levels": "Passed in HSE06 and DD-r²SCAN, and missed in the other two. 55 of 57 were found, and missed by 0.13 eV on average (10% of the gap), and by up to 0.67. DD-r²SCAN's missed by 0.13, HISS's by 0.18 and r²SCAN's by 0.28. Differences within a host missed by 0.14 eV, which is 90% of their mean size, though those over 0.2 eV had the right sign in 93% of pairs. The only three in oxides (Ga₂O₃ and ZnO) were all about 0.4 eV too shallow (34 to 71% of their depth). HSE06's gaps of GaN and AlN are 8% too narrow, and the other hybrids' 5 to 16% too wide. Oxides' gaps may be further off.", "relaxation_energies": "Missed. 20 were too large by 0.17 eV on average (53% of the measured mean), as an offset and not a factor, and the other hybrids' were larger still. In GaN about 0.07 eV of that comes from how the measured ones are defined. Changes within a host were good to 28%, and those over 0.1 eV had the right sign in 96% of pairs. Ten phonon energies were 37% too low, largely as they leave out the ions beyond the cell.", "light": "Missed. All 16 energies were too low, by 0.45 eV on average (17%; DD-r²SCAN's missed by 12% and HISS's by 11%) and by up to 1.3 in ZnO, though changes over 0.2 eV within a host all had the right sign. Ten widths in GaN were within 11% on average, but their order was unreliable.", "cross_sections": "Missed badly. 30 of 44 got a value. The 16 that release under three times their relaxation energy were off by a median factor of 10, and by up to 10⁵. The other 14 were off by a median factor of about 6,000, and by up to 10¹⁰ or more, nearly all too low, as were all 7 at attractive centres.", "barriers": "Missed. The cross-sections' own had a value for only 11, which missed by 0.02 eV on average, or as much as their size. Of the 16 classical barriers on the curves, 8 were under 0.1 eV, and the rest were 0.12 to 2.3 eV. So a high barrier or a small cross-section here doesn't show that the real capture is slow."}, "known_error": "A random sample, of 69 levels of 25 defects, was repeated in HSE06 in a cell about twice as large, at one k-point. In gaps over 2 eV the levels moved by 0.3% of the gap on average, the relaxation energies by 1.5% of their mean and the barriers by 5% of theirs. In narrower gaps those were 1.3%, 7% and 27%, the last mostly in a few cases. Cross-sections typically moved under twofold, but at worst by over 10⁵ (in Ge). By the later, fuller set of those repeats, about one in nine distances between the minima, and one in seven Huang–Rhys factors, moved by 10% or more. Searching 26 crossings in all coordinates changed their barriers by about 20% of their mean, and lowered 5 by over 0.1 eV. In a small cell, VASP's HSE06 repeated 172 sums of the two relaxation energies to 0.3% of their mean in the wider gaps, and to 0.5% in the narrower. In one more it ended in another electronic state, and was 55% higher. A barrier that rests on an extended curve is rough. Searching 47 defects again, with three times the random moves, found a state that was over 0.1 eV lower at 5 of their 154 stable charges (3%), all in oxides.", "definitions": "Q is the mass-weighted distance along the straight line from the higher charge's minimum (x = 0) to the lower's (x = 1). A charge's relaxation energy is its energy at the other's structure above its own minimum. Its phonon energy is from the cell's curvature along Q about that minimum, and its Huang–Rhys factor counts the phonons in its relaxation. A barrier on the curves is the least classical energy at which the two states meet, with the carrier at its band's edge. Tunnelling or a crossing off the line can make a real activation energy far lower, and a repulsive centre's field adds to it. Marcus's is (released − λ)²/4λ, for the mean relaxation energy λ, where the two are within twofold. A capture is inverted if it releases more than the final charge's relaxation energy. Light's energies are vertical ones, between the level and that band's edge. They're given where they lie in the gap and both charges keep the carrier on the defect, and don't show that it glows. A width is at half height, for a Gaussian. It takes one vibration along the line for all those in the cell, and so is narrower than they would give wherever soft and stiff ones both take part. A cross-section is for direct capture by many phonons alone, into one final structure, and is the coefficient over √(3kT/m), with the density-of-states mass. It leaves out capture through excited or hydrogen-like states, other vibrations, Auger capture and light, so a real one can be far larger. The carrier is taken to be in its band, though many oxides trap holes by themselves. A host's atom between the sites, with an empty site beside it, has sometimes just swung aside by about 1 Å, with its bonds whole. A small v is a vacancy.", "notes_with_values_in_HSE06_unless_they_name_another_method": ["In this host HSE06 traps a hole with no defect, about 0.13 eV from its band's edge. So a defect binds one only by as much as its level is deeper than that.", "Some of these results are doubtful; see the notes after them."], "band_gap_eV": {"HSE06": 5.66, "DD-r²SCAN": 6.82, "HISS": 6.42, "r²SCAN": 4.67}, "level_above_valence_band_eV": {"HSE06": 1.55, "DD-r²SCAN": 2.17, "HISS": 1.76, "r²SCAN": 1.47}, "distance_between_the_minima_u½Å": {"HSE06": 3.03, "DD-r²SCAN": 3.0, "HISS": 3.05, "r²SCAN": 3.05}, "longest_move_of_an_atom_Å": {"HSE06": 0.4, "DD-r²SCAN": 0.4, "HISS": 0.4, "r²SCAN": 0.4}, "part_of_each_relaxation_energy_from_ions_beyond_the_cell_eV": 0.29, "states": [{"charge": 0, "net_spin_μB": 2, "structure_in_HSE06": "One Cu lies on a 6-fold site of Y, with 6 O at 2.13 Å.", "relaxation_energy_eV": {"HSE06": 1.1, "DD-r²SCAN": 1.21, "HISS": 1.18, "r²SCAN": 1.03}, "phonon_energy_meV": {"HSE06": 32, "DD-r²SCAN": 34, "HISS": 34, "r²SCAN": 31}, "Huang_Rhys_factor": {"HSE06": 29.0, "DD-r²SCAN": 31.0, "HISS": 30.0, "r²SCAN": 28.0}}, {"charge": -1, "net_spin_μB": 1, "structure_in_HSE06": "One Cu lies on a 6-fold site of Y, with 6 O at 2.14 to 2.52 Å.", "relaxation_energy_eV": {"HSE06": 1.21, "DD-r²SCAN": 1.32, "HISS": 1.34, "r²SCAN": 1.12}, "phonon_energy_meV": {"HSE06": 27, "DD-r²SCAN": 29, "HISS": 28, "r²SCAN": 25}, "Huang_Rhys_factor": {"HSE06": 38.0, "DD-r²SCAN": 40.0, "HISS": 41.0, "r²SCAN": 36.0}}], "electron_capture": {"reaction": "Cu_Y(0) + e⁻ → Cu_Y(-1)", "centre": "neutral", "energy_released_eV": {"HSE06": 4.1, "DD-r²SCAN": 4.65, "HISS": 4.66, "r²SCAN": 3.2}, "barrier_rests_on_an_extended_curve_in": "HSE06, DD-r²SCAN, HISS and r²SCAN", "barrier_on_the_curves_eV": {"HSE06": "over 2.5", "DD-r²SCAN": "over 2.5", "HISS": "over 2.5"}, "Marcus's_barrier_eV": {"HSE06": 1.88, "DD-r²SCAN": 2.26, "HISS": 2.3, "r²SCAN": 1.06}, "emitted_light_eV": {"HSE06": 2.89, "DD-r²SCAN": 3.32, "HISS": 3.32, "r²SCAN": 2.09}, "its_width_at_0_K_eV": {"HSE06": 0.5, "DD-r²SCAN": 0.53, "r²SCAN": 0.47}, "absorbed_light_that_frees_the_carrier_eV": {"HSE06": 5.2, "DD-r²SCAN": 5.85, "HISS": 5.83, "r²SCAN": 4.24}, "doubts_on_the_cross_section": "In HSE06 the capture releases over three times its relaxation energy, where one vibration gives far too little, and other routes usually take over.", "direct_multiphonon_cross_section_at_300_K_cm²": {"HSE06": "under 1e-24", "DD-r²SCAN": "under 1e-24", "HISS": "under 1e-24", "r²SCAN": "under 1e-24"}, "in_HSE06": {"coupling_eV_per_u½Å": 0.092, "coupling_taken_at": "Cu_Y(-1)", "Sommerfeld_factor_at_300_K": 1.0}}, "hole_capture": {"reaction": "Cu_Y(-1) + h⁺ → Cu_Y(0)", "centre": "attractive", "energy_released_eV": {"HSE06": 1.55, "DD-r²SCAN": 2.17, "HISS": 1.76, "r²SCAN": 1.47}, "barrier_rests_on_an_extended_curve_in": "DD-r²SCAN and r²SCAN", "barrier_on_the_curves_eV": {"HSE06": 0.07, "r²SCAN": 0.06}, "Marcus's_barrier_eV": {"HSE06": 0.03, "DD-r²SCAN": 0.16, "HISS": 0.05, "r²SCAN": 0.04}, "emitted_light_eV": {"HSE06": 0.46, "DD-r²SCAN": 0.96, "HISS": 0.59, "r²SCAN": 0.44}, "its_width_at_0_K_eV": {"DD-r²SCAN": 0.48, "HISS": 0.46}, "absorbed_light_that_frees_the_carrier_eV": {"HSE06": 2.77, "DD-r²SCAN": 3.49, "HISS": 3.1, "r²SCAN": 2.58}, "doubts_on_the_cross_section": "An attractive centre often captures much faster through its hydrogen-like states.", "direct_multiphonon_cross_section_at_300_K_cm²": {"HSE06": 2.7e-15, "DD-r²SCAN": 3.6e-17, "HISS": 1.1e-15, "r²SCAN": 3.3e-15}, "its_range_among_the_hybrids_in_decades": 1.9, "in_HSE06": {"coupling_eV_per_u½Å": 0.019, "coupling_taken_at": "Cu_Y(-1)", "Sommerfeld_factor_at_300_K": 20.0, "coefficient_at_300_K_cm³_per_s": 1.8e-08, "cross_section_cm²": {"150 K": 2.3e-15, "450 K": 3.1e-15}, "its_activation_energy_near_300_K_eV": 0.01}}, "agreement_between_methods": {"the_level_lies": {"in the gap's lower half": "HSE06, DD-r²SCAN, HISS and r²SCAN"}, "the_lower_barrier_on_the_curves_is": {"the hole's": "HSE06, DD-r²SCAN, HISS and r²SCAN"}, "the_electron's_capture_is": {"inverted": "HSE06, DD-r²SCAN, HISS and r²SCAN"}, "the_hole's_capture_is": {"inverted": "HSE06, DD-r²SCAN, HISS and r²SCAN"}, "range_of_λ_among_the_hybrids_as_percent_of_its_mean": 9}, "atoms_in_HSE06": {"orbital_that_takes_the_carrier": "By Löwdin's projections at x = 0.5 and one k-point, which can make like atoms differ, it has 42% on Cu1 (mostly d), 17% on O3 (mostly p) and 17% on O4 (mostly p), and 0% on the half of the atoms that is furthest from the defect.", "bonds_and_near_distances_that_change_most_Å_from_0_to_-1": ["O3–Cu1 2.129 → 2.517", "O4–Cu1 2.129 → 2.516", "O3–Y2 2.288 → 2.164", "Y1–O4 2.288 → 2.164", "Y4–O4 2.277 → 2.155", "O3–Y3 2.277 → 2.154"], "columns": "atom | place at x = 0, in Å from the defect's middle | move to x = 1, in Å | moments at x = 0 and 1, in μB | Bader charges likewise", "nearest_atoms": ["Cu1 | 0.00 0.00 0.00 | 0.00 0.00 0.00 | 0.99 0.75 | 1.44 1.26", "O1 | -1.32 0.92 -1.39 | -0.03 0.02 0.02 | 0.15 0.06 | -1.36 -1.43", "O2 | 1.39 1.32 -0.92 | 0.03 -0.04 -0.04 | 0.15 0.06 | -1.36 -1.43", "O3 | 0.93 -1.39 -1.32 | 0.25 -0.25 -0.18 | 0.15 0.00 | -1.36 -1.45", "O4 | -0.93 1.39 1.32 | -0.24 0.25 0.18 | 0.15 0.00 | -1.36 -1.45", "O5 | -1.39 -1.32 0.93 | -0.03 0.04 0.04 | 0.15 0.06 | -1.36 -1.43", "O6 | 1.32 -0.93 1.39 | 0.03 -0.02 -0.02 | 0.15 0.06 | -1.36 -1.43", "Y1 | -2.60 2.24 0.02 | -0.03 0.03 0.02 | 0.00 0.00 | 2.23 2.23", "Y2 | 2.60 -2.24 -0.02 | 0.03 -0.03 -0.02 | 0.00 0.00 | 2.23 2.23", "Y3 | -0.03 -2.63 -2.98 | 0.04 -0.03 -0.03 | 0.01 0.00 | 2.23 2.22", "Y4 | 0.03 2.63 2.98 | -0.04 0.03 0.03 | 0.01 0.00 | 2.23 2.22", "O7 | 1.48 -1.38 -4.22 | -0.01 0.00 -0.10 | 0.00 0.00 | -1.49 -1.49"]}, "curves_in_HSE06": {"columns": "x | Q in u½Å | the cell's energy in eV above its own minimum, of Cu_Y(0) | of Cu_Y(-1). Brackets mark a point that the curve leaves out, as one charge's electrons are changing their state there or before it, and a dash one that wasn't obtained.", "points": ["-1.16 | -3.52 | 2.672 | –", "-0.93 | -2.80 | 1.460 | –", "-0.66 | -2.01 | 0.651 | –", "-0.38 | -1.15 | 0.187 | (1.518)", "0.00 | 0.00 | 0.000 | 0.922", "0.25 | 0.76 | 0.063 | 0.500", "0.50 | 1.51 | 0.232 | 0.213", "0.75 | 2.27 | 0.485 | 0.051", "1.00 | 3.03 | 0.802 | 0.000", "1.41 | 4.26 | 1.385 | 0.124", "1.91 | 5.79 | (1.924) | 0.568", "2.48 | 7.50 | – | 1.364", "3.12 | 9.44 | – | 2.586"]}, "host_crystal": {"primitive_cell_Å": ["5.3045 5.3045 5.3045", "5.3045 -5.3045 -5.3045", "-5.3045 5.3045 -5.3045"], "supercell_matrix": [[-1, 1, 0], [0, -1, 1], [1, 2, 1]], "nearest_image_Å": 15, "means_over_directions_in_r²SCAN": {"optical_permittivity": 3.75, "static_permittivity": 12.8, "mean_longitudinal_optical_phonon_meV": 74}, "masses_of_one_band_and_valley_in_HSE06": {"electron": {"density_of_states": 0.52, "harmonic_mean": 0.52}, "hole": {"density_of_states": 2.9, "harmonic_mean": 2.5}}}, "notes_on_the_results": {"notes_with_values_in_HSE06_unless_they_name_another_method": ["This Cu_Y(-1) lies 0.14 eV above the lowest that was found at that charge, which lies on site 2 of Y's 2 kinds (6 O at a mean 2.28 Å in the crystal). The level between the two charges' lowest states, which needs a change of site, is at 1.42 eV from the valence band's edge.", "In HISS the carrier changes its orbital on the defect between the minima. The curves keep to one orbital, so barriers beyond that change are less sure."]}, "run_times": ["HSE06 relaxation and search for lower electronic states in our DFT code, 4 runs (160 atoms): 31 to 57 s each on one H100.", "HSE06 in our DFT code: both charges' relaxations, the points of both curves, and the searches for lower electronic states (160 atoms): 306 s on one H100.", "HSE06 relaxation of the perfect supercell, and band edges in the primitive cell, in our DFT code (160 atoms): 20 s on one H200.", "HSE06 electron–phonon couplings with the band edges in our DFT code (160 atoms): 219 s on one H100.", "DD-r²SCAN in our DFT code: both charges' relaxations, the points of both curves, and the searches for lower electronic states (160 atoms): 518 s on one H100.", "DD-r²SCAN relaxation of the perfect supercell, and band edges in the primitive cell, in our DFT code (160 atoms): 20 s on one H200.", "HISS in our DFT code: both charges' relaxations, the points of both curves, and the searches for lower electronic states (160 atoms): 417 s on one H100.", "HISS relaxation of the perfect supercell, and band edges in the primitive cell, in our DFT code (160 atoms): 37 s on one H200.", "r²SCAN in our DFT code: both charges' relaxations, the points of both curves, and the searches for lower electronic states (160 atoms): 1,598 s on 32 vCPUs (AMD EPYC 9755).", "r²SCAN relaxation of the perfect supercell, and band edges in the primitive cell, in our DFT code (160 atoms): 18 s on 32 vCPUs (AMD EPYC)."]}